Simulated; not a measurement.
{"formula": "Y2ScCBi", "space_group": "P4/mmm", "property": "magnetic ground state among collinear orders", "method": {"name": "r²SCAN", "program": "dft", "known_error": "On metals with no moment on V to Ni or in an f shell in our tests, it told rightly whether a magnet has a net moment or is an antiferromagnet in 4 of 7, gave moments to 7 of 18 that have no magnetic order, and made weak magnets' moments several times too large. Its competing phases and elements may have used any of our builds. Put on one zero, their energies agreed within 0.13 meV per atom in nine of ten, but about one magnetic run in fifty ended in another state."}, "notes": ["The moments are spins alone, and a site's is that within a sphere whose radius is about 0.4 of its atom's shortest bond.", "The values with spin–orbit coupling rest on a further run, with no atom moved and the spins started along c. All the others leave it out."], "caution": "Some of these results are doubtful; see the notes after them.", "structure": {"cell": {"a": 4.928, "c": 4.577}, "sites": [["Y", "2e", 0, 0.5, 0.5], ["Sc", "1a", 0, 0, 0], ["C", "1b", 0, 0, 0.5], ["Bi", "1c", 0.5, 0.5, 0]], "relaxed_in": "r²SCAN", "starting_structure": "a calculated one from the Alexandria database"}, "values": {"magnetic_order": "antiferromagnetic", "kind_of_order_is_decided_in_this_method": false, "net_moment_μB_per_formula_unit": 0.0, "site_moments_μB": {"Sc": [0.13, -0.13]}, "with_spin_orbit": {"sizes_of_spin_moments_μB": {"Sc": 0.15}}, "without_it_on_the_same_k_points": {"sizes_of_spin_moments_μB": {"Sc": 0.15}}, "list_of_orders": [{"order": "the ground state's order (spins opposed in all of the Sc–Sc pairs at 4.58 Å)", "energy_meV_per_magnetic_atom": -7.1}, {"order": "parallel spins", "energy_meV_per_magnetic_atom": -1.6}, {"order": "no moments", "energy_meV_per_magnetic_atom": 0}]}, "ground_state": {"method": "r²SCAN", "program": "dft", "energy_above_hull_meV_per_atom": 71}, "notes_on_the_results": {"notes": ["By their coarse meshes of k-points, the list's energies can be several meV off.", "The magnetic order is undecided, since the lowest states are too close to rank with confidence. The values are for one of them. Spins are opposed in all of the Sc–Sc pairs at 4.58 Å and in all at 4.93 Å. The spins form alternating (111) layers, 2.8 Å apart. Only some starts reach its moments, and DFT often gives such a metal moments that the real one lacks, so this one's may not be real.", "This is the lowest state found from eight collinear starts. The list's distances and energies, per Sc, are from rougher runs with fewer k-points, on the structure relaxed from parallel spins. With the full k-points, and relaxed only where that promised a gain, this state lies 3.1 meV per Sc below the state without moments. Relaxing this order promised next to no gain, so its structure is the one to which the parallel start relaxed."]}}